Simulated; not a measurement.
{"formula": "BaSn2O3", "space_group": "C2/c", "property": "point defect", "of": {"defect": "interstitial H"}, "method": {"name": "r²SCAN supercell at one k-point, searched from several starting structures in PBEsol, relaxed in VASP, given its energies by single points in our DFT code, corrected for its size, and set against HSE06's band edges", "program": "VASP 6.6.1 for the supercells' structures, with our DFT code for their energies, our DFT code for the band edges and the permittivity, and pydefect 0.10.1 for the correction", "known_error": "Hydrogen's levels were 0.07 eV from measured ones on average in eight semiconductors; formation energies were 0.5 eV off for Schottky and Frenkel pairs, nearly all in halides, and a like calculation of neutral oxygen vacancies was 0.8 eV off. All those tests but the oxygen vacancies' had VASP's energies for the supercells, and not our DFT code's. The cells weren't relaxed again in our DFT code, which would usually change the energies only slightly. A capture's relaxation and emission peak are more sensitive to that."}, "notes": ["Charges from +1 to −1 were calculated, in a supercell of 48 atoms whose images lie 10.2 Å apart. There, at one mean-value k-point, away from Γ, VASP relaxed twelve defect structures with PBEsol, and then, with r²SCAN, the best at each charge that the defect held. A relaxation stops, often at its first step in the second functional, once it is predicted to gain under 4 meV more in the first or 8 meV in the second, and that gain is counted. One that runs out of steps may have up to 50 meV left. The size correction (after Kumagai and Oba) uses a static permittivity of 11 to 32 by axis.", "H₂ is taken as no richer than at 1000 K and 1 bar, and all else is at 0 K. Steam and hydrogen's other gaseous compounds are counted only as solids at 0 K, so in a crystal that hydrogen reduces easily the true formation energy is higher.", "Only its likeliest places were calculated, so a lower one may have been missed. Only the nearest neighbours are listed, so longer bonds may be left out.", "The remaining notes are on the crystal's structure and ground state.", "The gap in r²SCAN is typically 20 to 30% too narrow, by our tests."], "values": {"host_band_gap_eV": 1.73, "stable_charges": [1, -1], "transition_levels": [{"charges": "+1/-1", "above_valence_band_eV": 1.23, "below_conduction_band_eV": 0.5}], "formation_energy_with_fermi_level_at_valence_band_top_eV": {"+1": 0.18, "0": 1.76, "-1": 2.65}, "formation_energy_with_fermi_level_in_mid_gap_eV": 1.05, "growth_for_these_energies": {"favours_the_defect": "most", "chemical_potentials_from_elements_at_0_K_eV": {"H": -0.71}, "in_equilibrium_with": ["H₂ gas at 1000 K and 1 bar"]}, "capture_of_a_carrier": {"charge_before": -1, "captures": "hole", "zero_phonon_line_eV": 0.89, "relaxation_energy_eV": null, "mean_phonon_energy_meV": null, "huang_rhys_factor": null, "classical_barrier_to_nonradiative_capture_eV": null, "emission_peak_if_radiative_eV": null, "emission_width_at_300_K_eV": null}}, "structure": {"cell": {"a": 5.69, "b": 10.822, "c": 8.15, "beta": 90.79}, "sites": [["Ba", "4e", 0, 0.0126, 0.25], ["Sn", "8f", 0.0063, 0.3238, 0.5065], ["O", "4e", 0, 0.6283, 0.25], ["O", "8f", 0.1341, 0.1419, 0.5191]], "relaxed_in": "r²SCAN", "starting_structure": "a calculated one from the Open Quantum Materials Database"}, "ground_state": {"method": "r²SCAN", "program": "our DFT code", "energy_above_hull_meV_per_atom": 83, "magnetic_order": "none"}, "notes_on_the_results": {"notes": ["Aligned by the mean electrostatic potential, HSE06's valence-band top lies 0.21 eV below r²SCAN's, and its conduction-band bottom 0.16 eV above r²SCAN's, whose gap is 1.36 eV with the supercell's settings. These values leave out spin–orbit coupling, which hardly changes the ground state's gap. Unless it is said below, a deep level stays put while those edges move, so its depth changes by that edge's shift.", "The formation energies and levels are from single points in our DFT code with r²SCAN, at the same k-point, on the structures that VASP relaxed: the perfect cell's and the defect's at charges of +1, 0 and −1. The elements' energies are our DFT code's too, as the chemical potentials are. The structures, the spins, the orbitals that decide which states count and the relaxation that follows a capture are VASP's. So are r²SCAN's own gap and band edges above.", "The level (+1/−1) takes more than one electron at once (negative U), and there the charge 0 lies 0.34 eV higher.", "At a charge of +1, it has 1 O at 0.99 Å. At a charge of −1, it has 2 Sn at 2.01 Å.", "At a charge of −1 the defect can capture a hole from the valence-band top, which frees 0.89 eV. The energy that the atoms then give to phonons is uncertain, since before they move the captured carrier may lie partly in a band, so it isn't given, and nor is what follows from it. Any error in HSE06's gap passes into these energies. This capture is at the level (0/−1), 0.89 eV above the valence-band top and 0.84 eV below the conduction-band bottom. That isn't among the levels above, since the state at a charge of 0 misses being stable by 0.34 eV where it comes nearest. In that state, with one unpaired electron and 72% of the atoms' spin on eight Sn, it has 1 O at 0.99 Å.", "The remaining notes are on the crystal's structure and ground state.", "The crystal's relaxation began in space group P-1 with 12 atoms in the primitive cell, and ended within 0.03 Å of the higher symmetry of space group C2/c."]}, "run_times": {"this_property": ["Our DFT code, r²SCAN single point (12 atoms, 48 k-points): 12 s on 4 vCPUs (AMD EPYC).", "Our DFT code, r²SCAN single point (12 atoms, 168 k-points): 12 s on 16 vCPUs (AMD EPYC).", "Our DFT code, HSE06 single point with band energies (12 atoms, 75 k-points, bands at 6 k-points): 6.8 min on 16 vCPUs (AMD EPYC).", "Our DFT code, r²SCAN single point with band energies (12 atoms, 80 k-points, bands at 4 k-points): 19 s on 4 vCPUs (AMD EPYC).", "Our DFT code, r²SCAN DFPT Γ-point phonons, permittivity and Born charges with their ground state (12 atoms, 75 k-points, further k-points of its own for the field's response): 69 s on 16 vCPUs (AMD EPYC).", "Our DFT code, r²SCAN DFPT Γ-point phonons with their ground state (12 atoms, 252 k-points): 1.8 min on 16 vCPUs (AMD EPYC).", "pydefect, finite-size charge corrections, 15 runs: 2 to 3 s each on 4 vCPUs (AMD EPYC), summing to 32 s.", "Our DFT code, r²SCAN single point, 4 runs (1 k-point): from 18 s (49 atoms, charged cell) to 34 s (49 atoms, spin-polarised) on 4 vCPUs (Intel Xeon), summing to 94 s.", "Its runs, timed or not, include those on the perfect crystal, and any on an element, but not those behind its hull of competing phases."]}}